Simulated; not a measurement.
{"formula": "GeSe", "space_group": "Pnma", "property": "the gap, split-off energies, and Rashba and valley splittings of an insulator", "method": {"name": "a study of the band edges with spin–orbit coupling, starting from the crystal as relaxed in r²SCAN+rVV10", "program": "dft", "settings": {"functional": "r2SCAN"}, "run_in": "r²SCAN with spin–orbit coupling", "as_run": ["The DFT code calculated the crystal again in r²SCAN with spin–orbit coupling, self-consistently and with no atom moved."], "in_general": "The DFT code finds the band edges self-consistently with spin–orbit coupling, on the ground state's structure. A Rashba or other linear coefficient is half the slope at which the spins' branches part, from where time reversal joins them. In r²SCAN, split-off energies lie typically 5% under the measurements in Carrier and Wei (arXiv:cond-mat/0403409). One giant Rashba splitting matches Sakano's photoemission (arXiv:1205.3005). The gaps are too narrow. The DFT code gives the levels and spins. Our own scripts take their differences and slopes, and take the crystal field out of a split-off energy by Hopfield's model."}, "notes": ["The DFT code calculated the crystal again in r²SCAN with spin–orbit coupling, self-consistently and with no atom moved.", "The crystal has an inversion, which with time reversal keeps every level twofold, so no band's spins are split."], "structure": {"cell": {"a": 10.957, "b": 3.798, "c": 4.547}, "sites": [["Ge", "4c", 0.1242, 0.25, 0.1164], ["Se", "4c", 0.3518, 0.25, 0.9896]], "relaxed_in": "r²SCAN+rVV10", "starting_structure": "a measured one from the Crystallography Open Database"}, "values": {"band_gap_with_spin–orbit_coupling_in_r²SCAN_in_eV": 1.03, "split-off_energy_of_the_valence_edge_in_r²SCAN_in_eV": null, "spin_splitting_at_the_valence_edge_in_r²SCAN_in_meV": 0, "linear_coefficient_of_the_valence_edge's_spin_splitting_in_r²SCAN_in_eV_Å": 0, "share_of_Rashba's_pattern_in_the_valence_edge's_spins_in_r²SCAN_in_%": 0, "share_of_the_valence_edge's_spins_on_one_axis_in_r²SCAN_in_%": null, "overall_share_of_the_valence_edge's_spins_on_one_axis_in_r²SCAN_in_%": null, "split-off_energy_of_the_conduction_edge_in_r²SCAN_in_eV": null, "spin_splitting_at_the_conduction_edge_in_r²SCAN_in_meV": 0, "linear_coefficient_of_the_conduction_edge's_spin_splitting_in_r²SCAN_in_eV_Å": 0, "share_of_Rashba's_pattern_in_the_conduction_edge's_spins_in_r²SCAN_in_%": 0, "share_of_the_conduction_edge's_spins_on_one_axis_in_r²SCAN_in_%": null, "overall_share_of_the_conduction_edge's_spins_on_one_axis_in_r²SCAN_in_%": null, "valley_splitting_of_the_valence_edge_in_r²SCAN_in_meV": 0}, "notes_on_the_results": {"notes": ["Band gap with the coupling: 1.03 eV, direct, at Γ, against 1.05 eV without it.", "Without the coupling, neither edge is a threefold level that lies clear of the other bands, so no split-off energy is given."]}, "run_times": {"this_calculation": ["r²SCAN single point, 2 runs (8 atoms): 7 s (60 k-points) and 16 s (210 k-points) on 4 vCPUs (Intel Xeon).", "r²SCAN single point with band energies, 2 runs (8 atoms, 60 k-points): 18 s (bands at 11 k-points) and 35 s (bands at 84 k-points) on 4 vCPUs (Intel Xeon).", "r²SCAN+SOC single point with band energies (8 atoms, 60 k-points, with a search for the band edges over many further k-points): 5.0 min on 16 vCPUs (AMD EPYC).", "Together these used 85 vCPU-minutes."]}}